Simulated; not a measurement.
{"formula": "ZrTi2Te4", "space_group": "C2/m", "property": "plasma frequency and Fermi velocity", "method": {"name": "r²SCAN+rVV10", "program": "The DFT code and BoltzTraP2 26.3.1", "known_error": "In our tests on 28 metals, its plasma frequencies missed the measured ones by 13% in the median and were mostly too high, most of all in the magnets Fe and FeSn, at 1.7 and 2.6 times the measured."}, "notes": ["BoltzTraP2 interpolated the bands from 352 irreducible k-points. The sums over the Fermi surface are at 300 K, without spin–orbit coupling. The plasma frequency is Drude's, unscreened. All electrons are taken to have one mean free path λ, which isn't calculated. Correlations that make electrons heavier are left out.", "These are the figures of the magnetic order that is given, and can change much with that order.", "The remaining notes are on the crystal's structure and ground state.", "r²SCAN+rVV10 can give a metal moments that are too large, or that the real one lacks, and can choose the wrong order."], "values": {"plasma_frequency_eV": 1.87, "rms_fermi_velocity_1e5_m_per_s": 2.78, "resistivity_times_mean_free_path_1e-16_ohm_m2": 41.1, "lowest_plasma_frequency_eV": 1.37, "highest_plasma_frequency_eV": 2.39, "resistivity_times_mean_free_path_along_best_axis_1e-16_ohm_m2": 24.6, "resistivity_times_mean_free_path_along_worst_axis_1e-16_ohm_m2": 75.5, "spin_polarisation_of_current_percent": 7}, "structure": {"cell": {"a": 14.716, "b": 3.922, "c": 7.135, "beta": 119}, "sites": [["Zr", "2a", 0, 0, 0], ["Ti", "4i", 0.2458, 0, 0.2934], ["Te", "4i", 0.1136, 0, 0.4624], ["Te", "4i", 0.3611, 0, 0.0367]], "relaxed_in": "r²SCAN+rVV10", "starting_structure": "a calculated one from the Alexandria database"}, "ground_state": {"method": "r²SCAN+rVV10", "program": "dft", "energy_above_hull_meV_per_atom": 21, "magnetic_order": "ferromagnetic"}, "notes_on_the_results": {"notes": ["The plasma frequency is 2.39 eV along b, 1.71 at 20° from the normal to the ab plane and 1.37 at 20° from a, with a root mean square of 1.87.", "The resistivity times λ is 24.6 × 10⁻¹⁶ Ω m² along b, 52.2 at 24° from the normal to the ab plane and 75.5 at 5° from [10−1], with a harmonic mean of 41.1.", "The mean plasma frequency is 1.37 eV for the majority spin and 1.28 eV for the minority spin, which add in squares. In these sums the two spins have 0.25 and 0.20 states per eV and atom, with root-mean-square velocities of 2.71 and 2.86 × 10⁵ m/s. With one relaxation time, the current's spin polarisation is 7%, in favour of the majority spin."]}, "run_times": {"this_property": ["r²SCAN+rVV10 single point with band energies, 3 runs (7 atoms, 640 k-points, spin-polarised): from 24 s (bands at 112 k-points) to 33 s (bands at 320 k-points) on 16 vCPUs (AMD EPYC), summing to 86 s.", "BoltzTraP2, band interpolation and Boltzmann transport, 2 runs (7 atoms, 10 bands): 4 s (112 irreducible k-points) and 4 s (352 irreducible k-points) on 4 vCPUs (AMD EPYC).", "Together these used 23 vCPU-minutes."]}}